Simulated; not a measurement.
{"formula": "Ti2S", "space_group": "Pnma", "property": "orbital make-up of the electronic states", "method": {"name": "r²SCAN, with Löwdin's projections of the states", "program": "our DFT code", "known_error": "In our tests on 61 crystals, our DFT code and VASP agreed within 0.05 eV on a centre and 1 point on a share nine times in ten, but another choice of orbitals often changes a share by 10 to 60% of itself, and typically moves a centre by 0.1 eV, or by 0.3 for an early metal's d and 0.7 for a metal's p."}, "notes": ["Our DFT code projects the states on free atoms' orbitals, made orthogonal by Löwdin's method, and our own script averages over energy, so counts and shares are approximate.", "A shell's centre is the mean energy of the middle 80% of its filled states, over all its element's atoms, and its marks are the means around their 10% and 90% points. Its count includes its share of the bonds, so a formally empty shell has one too.", "Energies are from the Fermi level, and states are counted down to −17 eV. A shell may have gaps between its marks, so its centre is a mean and needn't be a level. Weight in a distant band can pull a mark far out, and the centre too.", "Densities of states are of both spins, and are converged to about 5%, except beside narrow peaks and in dips. Those at the Fermi level are averaged over about 0.1 eV, so beside a steep edge they take in its tail.", "The rest of the states lies in shells that aren't named, such as most elements' outer s, or in no orbital, as between the atoms. Most metals' empty p shells aren't projected on, so their neighbours' counts and shares take in part of that weight."], "structure": {"cell": {"a": 6.461, "b": 3.314, "c": 8.015}, "sites": [["Ti", "4c", 0.0205, 0.25, 0.1694], ["Ti", "4c", 0.1489, 0.25, 0.5595], ["S", "4c", 0.273, 0.25, 0.8493]], "relaxed_in": "r²SCAN", "starting_structure": "a calculated one from the Alexandria database"}, "values": {"filled_shells": {"Ti 3d": {"electrons_per_atom": 3.1, "centre_eV": -2.02, "lower_mark_eV": -6.8, "upper_mark_eV": -0.5}, "S 3p": {"electrons_per_atom": 4.5, "centre_eV": -6.42, "lower_mark_eV": -7.7, "upper_mark_eV": -5.0}}, "states_at_the_fermi_level_per_eV_per_atom": 0.66, "mean_states_per_eV_per_atom_in_ranges_from_the_fermi_level": {"−1.5 to 0 eV": 0.7, "−0.3 to 0 eV": 0.44, "0 to 0.3 eV": 0.62, "0 to 1.5 eV": 0.84}, "shares_at_the_fermi_level_percent": {"Ti 3d": 87, "S 3p": 4, "the rest": 9}, "states_at_the_fermi_level_per_eV_per_atom_of_its_element": {"Ti 3d": 0.85, "S 3p": 0.077}}, "ground_state": {"method": "r²SCAN", "program": "our DFT code", "energy_above_hull_meV_per_atom": 50, "magnetic_order": "none"}, "notes_on_the_results": {"notes": ["Within 1.5 eV of the Fermi level the density of states, per eV and atom and averaged over about 0.1 eV, is highest (1.15) at +1.15 eV. Within 1.5 eV of the Fermi level it is lowest (0.30) at −0.35 eV.", "The remaining notes are on the crystal's structure and ground state.", "The crystal lies 50 meV per atom above another structure of this formula, a measured one (COD 2310457) in space group Pnnm."]}, "run_times": {"this_property": ["Our DFT code, r²SCAN single point with density of states (12 atoms, 330 k-points, 1,600-point k-mesh for the density of states): 25 s on 16 vCPUs (AMD EPYC)."]}}